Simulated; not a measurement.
{"formula": "LiNd2HO3", "space_group": "Immm", "property": "lattice thermal conductivity", "of": {"temperature_K": 600}, "method": {"name": "the phonons' Boltzmann equation with three-phonon, four-phonon and isotope scattering, and wave-like tunnelling between branches, on forces from r²SCAN", "program": "Our DFT code, phono3py 4.13 and FourPhonon 1.3, with our own scripts for the force constants", "known_error": "In our tests near 300 K, some in PBEsol, crystals that were too anharmonic for this method or had imaginary modes came out at 0.3 to 4 times the measured value."}, "notes": ["The crystal is taken as perfectly ordered, and any mixing of its elements on one kind of site, as in a solid solution, would usually lower the conductivity, and greatly if their masses differ widely.", "Wavevectors q are in the reciprocal axes of the conventional cell.", "Our tests of these vibrations against measurement had no crystal with a partly filled 4f shell in the core.", "The remaining notes are on the crystal's structure and ground state.", "Nd is calculated as trivalent, with its 4f electrons held in the core, so their moment and levels are left out. Its PAW file is pslibrary's, regenerated with an added f projector that was set by agreement with VASP.", "The gap in r²SCAN is usually too narrow, but the 4f levels that are left out, above all Pr's and Tb's, can really lie inside a wide gap, and make the real one narrower still."], "caution": "Some of these results are doubtful; see the notes after them.", "structure": {"cell": {"a": 3.488, "b": 3.685, "c": 12.669}, "sites": [["Li", "2a", 0, 0, 0], ["Nd", "4i", 0, 0, 0.3642], ["O", "2d", 0.5, 0, 0.5], ["O", "4i", 0, 0, 0.176], ["H", "2b", 0, 0.5, 0.5]], "relaxed_in": "r²SCAN", "starting_structure": "a calculated one from the Materials Project"}, "values": {"conductivity_W_per_m_K": null}, "ground_state": {"method": "r²SCAN", "program": "our DFT code", "energy_above_hull_meV_per_atom": 0, "magnetic_order_without_4f_moments": "none"}, "notes_on_the_results": {"notes": ["The conductivity isn't settled, since the calculation gives its phonons a mean width of 17.6% of their frequencies, counting none as over 100%, which is too wide for the method, whose limit is 8%. That width may be the method's error, since the crystal has stiff bonds, with phonons up to 1466 cm⁻¹, and where such bonds swing, as in a molecular ion, this method can overstate four-phonon scattering. Without four-phonon scattering, whose calculated rates are unsure once they are so high, the mean width would be 5.4%. The fitted force constants give no imaginary phonon.", "The solution itself came to 2.74 W/(m K), as a mean over directions. That and the figures below may be far off, and count as no values. In our tests, crystals that were too anharmonic mostly came out at 0.4 to 0.9 times their measured conductivities, but CuI at 4 times. The force constants were fitted to the forces in 148 randomly displaced supercells, with Born charges found by perturbation theory in our DFT code with r²SCAN.", "By direction, the solution came to 2.78 W/(m K) along a, 2.75 along b and 2.69 along c.", "The heat capacity is 3.18 MJ/(m³ K). In displacements as large as classical thermal motion's, the cubic forces are 19% of the harmonic ones. The strongest bonds set that figure, which says little of a loosely held atom. Over all the modes, most of which carry little heat, the phonons' widths are on average 17.6% of their frequencies, and would be 5.4% without four-phonon scattering. Four-phonon collisions make 29% of the scattering of those that carry the heat.", "Half of the heat is carried by phonons below 69 cm⁻¹, and nine tenths below 484, in a spectrum that reaches 1466 and whose widest gap runs from 1082 to 1451. Half is carried by free paths of over 10 nm, in modes that hold 0.59% of the heat capacity. Half is carried by phonons that are faster than 3.3 km/s, and half by those that live longer than 3.1 ps. These medians follow whichever modes still carry the heat, so more scattering can raise them.", "By frequency, in steps of 100 cm⁻¹ from zero, the shares of the heat are 60, 17, 4, 4, 6 and 5%, with 3% above 600. By branch, counted from the lowest at each wavevector, the first 6 carry 16, 27, 21, 3, 7 and 3%, and the other 15 together 23%.", "These are the 8 modes with the largest shares of the heat on this mesh of 1,950 wavevectors, each with its number of equivalent wavevectors, its frequency, speed and lifetime, and their joint share: branch 3 at q = (1/15, 0, 0), ×2, 42 cm⁻¹, 6.5 km/s, 16 ps, 3.1%; branch 2 at q = (0, 0, 1/5), ×2, 20 cm⁻¹, 3.7 km/s, 64 ps, 3.0%; branch 2 at q = (0, 1/13, 0), ×2, 26 cm⁻¹, 3.7 km/s, 41 ps, 2.9%; branch 3 at q = (1/15, 0, 1/5), ×4, 52 cm⁻¹, 6.1 km/s, 11 ps, 2.8%; branch 3 at q = (0, 1/13, 1/5), ×4, 55 cm⁻¹, 6.0 km/s, 8.2 ps, 2.3%; branch 2 at q = (1/15, 1/13, 0), ×4, 38 cm⁻¹, 3.9 km/s, 17 ps, 2.0%; branch 1 at q = (1/15, 1/13, 0), ×4, 34 cm⁻¹, 3.5 km/s, 21 ps, 2.0%; branch 1 at q = (0, 0, 1/5), ×2, 18 cm⁻¹, 3.3 km/s, 53 ps, 2.0%. The modes nearest Γ also stand for the longer waves that the mesh misses, so their shares, and those of the lowest frequencies, depend on the mesh. The four-phonon rates are sampled at random, so the lifetime and share of a mode that is scattered mostly that way can be far off.", "It would be 55% higher without four-phonon scattering, 1% higher with one isotope of each element, and the same by relaxation times, which treat every collision as resisting the flow. Tunnelling between modes gives 19% of it, or 0.53 W/(m K), which is left out of the shares of the heat above. Our own correction for the longest sound waves, which phono3py's mesh samples poorly, gives 10% of the conductivity. In grains of 100 nm, whose walls scatter every phonon, it is 2.27 W/(m K), or 83% as much. That includes 0.53 W/(m K) of tunnelling, which was calculated again with the walls' scattering added to the modes' widths. Of the heat in those grains, tunnelling aside, half is carried below 100 cm⁻¹ and nine tenths below 510, and the lowest three branches carry 55%. With tunnelling, the conductivity within such a grain is 2.30 W/(m K) along a, 2.32 along b and 2.18 along c. Tunnelling isn't calculated again for the mean values without four-phonon scattering and with one isotope of each element, but is held at 0.53 W/(m K).", "By the fitted force constants, the lowest optical mode at Γ is 101 cm⁻¹, moving the atoms mostly along b, with 100% of its kinetic energy on Nd; and the lowest mode of the waves that double the cell, at the zone-boundary point q = (0, 0, 1), is 72 cm⁻¹, moving the atoms mostly along a, with 93% of its kinetic energy on Nd. A mode can be low because its atoms are heavy, so these shares needn't show which atom is held most loosely.", "At 600 K its phonons are strongly damped. Heat then also shifts their frequencies, which is left out, and can change the value by a third or more. The widths and the four-phonon share may be too high, and the conductivity too low, since the crystal has stiff bonds, with phonons up to 1466 cm⁻¹, and where such bonds swing, as in a molecular ion, this method can overstate four-phonon scattering. The 4f levels of Nd, which scatter phonons and hold heat in a real crystal, are left out. Hydrogen's zero-point motion is large, and its effect on the force constants is left out. In our test, r²SCAN gave LiH 1.5 times its measured conductivity, and NaH 3 times a pressed pellet's.", "A separate calculation of its harmonic spectrum, by frozen waves, found no imaginary mode at its own wavevectors."]}, "run_times": {"this_property": ["Drawing of randomly displaced supercells: 1 s on 4 vCPUs (Intel Xeon).", "Our DFT code, r²SCAN single point, 152 runs: from 6 s (21 atoms, 12 k-points) to 25 s (35 atoms, 16 k-points) on 4 vCPUs (AMD EPYC), summing to 31 min.", "Our DFT code, r²SCAN DFPT permittivity and Born charges with their ground state (7 atoms, 144 k-points, 192-point k-mesh for the field's response in a reduced basis, 448-point k-mesh for the sum of the electric susceptibility): 1.8 min on 4 vCPUs (AMD EPYC).", "phono3py and FourPhonon, phonon Boltzmann transport with three-phonon scattering and randomly sampled four-phonon processes, after a fit of force constants to given forces (7 atoms, 1,950 three-phonon q-points): 6.1 min on 16 vCPUs (AMD EPYC).", "Together these used 3.8 vCPU-hours."]}}